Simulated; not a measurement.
{"formula": "Sr4LaSe5", "space_group": "I4/mmm", "property": "plasma frequency and Fermi velocity", "method": {"name": "r²SCAN+rVV10", "program": "The DFT code and BoltzTraP2 26.3.1", "known_error": "In our tests on 28 metals, its plasma frequencies missed the measured ones by 13% in the median and were mostly too high, most of all in the magnets Fe and FeSn, at 1.7 and 2.6 times the measured."}, "notes": ["BoltzTraP2 interpolated the bands from 198 irreducible k-points. The sums over the Fermi surface are at 300 K, without spin–orbit coupling. The plasma frequency is Drude's, unscreened. All electrons are taken to have one mean free path λ, which isn't calculated. Correlations that make electrons heavier are left out."], "values": {"plasma_frequency_eV": 2.23, "rms_fermi_velocity_1e5_m_per_s": 5.58, "resistivity_times_mean_free_path_1e-16_ohm_m2": 57.0, "lowest_plasma_frequency_eV": 0.73, "highest_plasma_frequency_eV": 2.69, "resistivity_times_mean_free_path_along_best_axis_1e-16_ohm_m2": 39.9, "resistivity_times_mean_free_path_along_worst_axis_1e-16_ohm_m2": 390}, "structure": {"cell": {"a": 4.376, "c": 31.07}, "sites": [["Sr", "4e", 0, 0, 0.1998], ["Sr", "4e", 0, 0, 0.4003], ["La", "2a", 0, 0, 0], ["Se", "2b", 0, 0, 0.5], ["Se", "4e", 0, 0, 0.0987], ["Se", "4e", 0, 0, 0.3002]], "relaxed_in": "r²SCAN+rVV10", "starting_structure": "a calculated one, made by putting other elements into a structure from the Materials Project or the Crystallography Open Database and relaxing it with the learned potential PET-OMat"}, "ground_state": {"method": "r²SCAN+rVV10", "program": "dft", "energy_above_hull_meV_per_atom": 22, "magnetic_order": "none"}, "notes_on_the_results": {"notes": ["The plasma frequency is 2.69 eV in the ab plane and 0.73 along c, with a root mean square of 2.23. On their own k-mesh, these sums have 0.18 states per eV and atom at the Fermi level.", "The resistivity times λ is 39.9 × 10⁻¹⁶ Ω m² in the ab plane and 390 along c, with a harmonic mean of 57.0."]}, "run_times": {"this_property": ["r²SCAN+rVV10 single point with band energies, 5 runs (10 atoms, 243 k-points): from 9 s (bands at 35 k-points) to 23 s (bands at 320 k-points) on 16 vCPUs (AMD EPYC), summing to 79 s.", "BoltzTraP2, band interpolation and Boltzmann transport, 3 runs (10 atoms, 3 bands): from 3 s (35 irreducible k-points) to 3 s (198 irreducible k-points) on 4 vCPUs (AMD EPYC), summing to 9 s.", "Together these used 22 vCPU-minutes."]}}